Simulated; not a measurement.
{"formula": "TaNb6Zn", "space_group": "Amm2", "property": "electric field gradients and quadrupole couplings", "method": {"name": "r²SCAN", "program": "dft", "known_error": "In our tests on 74 crystals, 83 quadrupole couplings of various elements lay typically 10% from the measured ones, and within 25% four times in five, though small ones can be far off."}, "notes": ["The gradients are for atoms at rest. Vzz is the tensor's principal value of largest size. A coupling is the size of eQVzz/h, for the isotope's tabulated quadrupole moment Q (Stone, IAEA, INDC(NDS)-0833, 2021). A site's number counts its element's sites in the structure's order.", "Spin–orbit coupling is left out, which can move the gradients at and beside Ta. In our tests it moved some heavy elements' by next to nothing, and Bi's in Bi₂Se₃ by over half."], "caution": "Some of these results are doubtful; see the notes after them.", "values": {"sites": {"Ta": {"Vzz_1e21_V_per_m2": -5.41, "asymmetry": 0.74, "isotope": "181Ta", "quadrupole_coupling_size_MHz": 414, "highest_NQR_line_MHz": 83.5}, "Nb1": {"Vzz_1e21_V_per_m2": 1.36, "asymmetry": 0.62, "Vzz_axis": "along c", "isotope": "93Nb", "quadrupole_coupling_size_MHz": 10.5, "highest_NQR_line_MHz": 1.7}, "Nb2": {"Vzz_1e21_V_per_m2": -1.7, "asymmetry": 0.63, "Vzz_axis": "along a", "isotope": "93Nb", "quadrupole_coupling_size_MHz": 13.1, "highest_NQR_line_MHz": 2.11}, "Nb3": {"Vzz_1e21_V_per_m2": -1.69, "asymmetry": 0.8, "Vzz_axis": "at 79° to its shortest bond (to Nb)", "isotope": "93Nb", "quadrupole_coupling_size_MHz": 13.1, "highest_NQR_line_MHz": 2.07}, "Nb4": {"Vzz_1e21_V_per_m2": 9.97, "asymmetry": 0.01, "Vzz_axis": "at 54° to its shortest bond (to Nb)", "isotope": "93Nb", "quadrupole_coupling_size_MHz": 77.2, "highest_NQR_line_MHz": 12.9}, "Zn": {"Vzz_1e21_V_per_m2": null}}}, "structure": {"cell": {"a": 3.363, "b": 9.161, "c": 9.152}, "sites": [["Ta", "2a", 0, 0, 0], ["Nb", "2a", 0, 0, 0.4973], ["Nb", "2b", 0.5, 0, 0.2479], ["Nb", "4d", 0, 0.2476, 0.2482], ["Nb", "4e", 0.5, 0.2494, 0.498], ["Zn", "2b", 0.5, 0, 0.7496]], "relaxed_in": "r²SCAN", "starting_structure": "a calculated one from the Alexandria database"}, "ground_state": {"method": "r²SCAN", "program": "dft", "energy_above_hull_meV_per_atom": 53, "magnetic_order": "none"}, "notes_on_the_results": {"notes": ["In 10²¹ V/m², Vzz comes out as +0.12 (asymmetry 0.08) at Zn. That isn't given as a value, since it changes much with the k-points.", "At Nb1, a coarser mesh of k-points changes the gradient by 6%.", "At Nb2, a coarser mesh of k-points changes the gradient by 11%.", "At Nb3, a coarser mesh of k-points changes the gradient by 5%.", "By Löwdin's projections, Nb2's d orbitals hold 4.41 electrons, and dxy + dx²−y² − (dxz + dyz)/2 − dz² is +0.02, with z along the axis of Vzz; Nb3's d orbitals hold 4.40 electrons, and dxy + dx²−y² − (dxz + dyz)/2 − dz² is −0.03, with z along the axis of Vzz; Nb4's d orbitals hold 4.44 electrons, and dxy + dx²−y² − (dxz + dyz)/2 − dz² is +0.04, with z along the axis of Vzz. These counts move charge from anions to cations, so they compare only between sites with like neighbours, and to about 0.03 electron. A positive imbalance makes Vzz more positive, but uneven p orbitals, which aren't counted, often outweigh it.", "At Ta, a coarser mesh of k-points may change the gradient by up to a quarter, or by 0.04 × 10²¹ V/m² where it is small."]}, "run_times": {"this_property": ["r²SCAN single point with electric field gradients, 2 runs (8 atoms): 36 s (1,300 k-points) and 53 s (2,754 k-points) on 16 vCPUs (Intel Xeon).", "r²SCAN single point (8 atoms, 640 k-points): 83 s on 4 vCPUs (Intel Xeon).", "Together these used 29 vCPU-minutes."]}}